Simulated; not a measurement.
{"formula": "LaAuH", "space_group": "P4/nmm", "property": "relaxed structure and formation energy", "method": {"name": "r²SCAN", "program": "dft", "known_error": "On compounds other than oxides and halides in our tests, it missed measured formation enthalpies by 0.06 eV per atom and volumes by 1.6% on average. Its competing phases and elements may have used any of our builds. Put on one zero, their energies agreed within 0.13 meV per atom in nine of ten, but about one magnetic run in fifty ended in another state."}, "notes": ["A learned potential took the relaxation's first steps, and DFT finished it. No distortion of lower symmetry was looked for, except any that an order of spins or orbitals brings, so the crystal may be unstable against one.", "The values with spin–orbit coupling rest on a further run, with no atom moved. All the others leave it out.", "The hull is built from a list of measured and predicted phases of these elements, in the same method. Most of those were relaxed by a learned potential and then loosely by DFT, which in a few left the potential's cell as it was.", "In our tests the cohesive energies of 22 transition metals missed by 0.4 eV per atom on average, and a compound carries its elements' errors in proportion.", "The states at the Fermi level are averaged over about 0.1 eV.", "The formation energy leaves out zero-point energy, which matters with so much hydrogen.", "The formation energy is relative to double hcp La, fcc Au and H₂ molecules.", "Our list of phases has no other structure of this formula, so none was compared."], "structure": {"origin_choice": 2, "cell": {"a": 3.958, "c": 7.432}, "sites": [["La", "2c", 0.25, 0.25, 0.1915], ["Au", "2c", 0.25, 0.25, 0.611], ["H", "2a", 0.75, 0.25, 0]], "relaxed_in": "r²SCAN", "before_relaxation": {"source": "a calculated one from the Open Quantum Materials Database", "space_group": "P4/nmm", "origin_choice": 2, "cell": {"a": 3.96, "c": 7.406}, "sites": [["La", "2c", 0.25, 0.25, 0.1894], ["Au", "2c", 0.25, 0.25, 0.6118], ["H", "2a", 0.75, 0.25, 0]]}}, "values": {"formation_energy_eV_per_atom": -0.813, "energy_above_hull_meV_per_atom": 0, "cohesive_energy_eV_per_atom": 4.04, "band_gap_eV": 0.0, "states_at_fermi_level_per_eV_per_atom": 0.5, "unenhanced_sommerfeld_coefficient_mJ_per_K2_per_mol_of_atoms": 1.18, "density_g_per_cm3": 9.61, "volume_Å3_per_atom": 19.4, "magnetic_order": "none", "formation_energy_with_spin_orbit_eV_per_atom": -0.81, "band_gap_with_spin_orbit_eV": 0.0, "states_at_fermi_level_with_spin_orbit_per_eV_per_atom": 0.49, "dimensions_of_bonding": 3, "is_polar": false, "nearest_neighbours_Å": {"La–H": 2.44, "La–Au": 3.12}, "neighbours": {"La": "4 H at 2.44 Å, 5 Au (1 at 3.12 and 4 at 3.16 Å) and 8 La (4 at 3.96 and 4 at 3.99 Å)", "Au": "5 La (1 at 3.12 and 4 at 3.16 Å) and 4 Au at 3.25 Å", "H": "4 La at 2.44 Å [HLa₄ tetrahedron]"}, "lowest_mixture_of_other_formulas": [{"formula": "La4H9", "space_group": "I4/mmm", "share_of_atoms": 0.481, "formation_energy_eV_per_atom": -0.729, "structure_is_from": "the Materials Project"}, {"formula": "LaAu2", "space_group": "Imma", "share_of_atoms": 0.389, "formation_energy_eV_per_atom": -0.883, "structure_is_from": "the Materials Project"}, {"formula": "La3Au4", "space_group": "R-3", "share_of_atoms": 0.13, "formation_energy_eV_per_atom": -0.904, "structure_is_by_analogy": true}], "energy_above_that_mixture_meV_per_atom": -2}, "notes_on_the_results": {"notes": ["Through its 4 H, La shares edges with 4 La, and corners with 4 La (La–H–La 109°). That count leaves out Au.", "The relaxed crystal is itself among the listed phases, one from OQMD.", "No lower state came from starting with parallel or opposed spins. The first, coarse run had moments, which died in the relaxation."]}, "run_times": {"relaxation_and_ground_state": ["The learned potential PET-MAD, first guess at the structure, which DFT may not use (6 atoms): 8 s on 4 vCPUs (AMD EPYC).", "r²SCAN single point, 12 runs: from 3 s (6 atoms, 294 k-points, light settings) to 22 s (12 atoms, 147 k-points, spin-polarised, light settings) on 4 vCPUs, summing to 90 s.", "r²SCAN single point (12 atoms, 192 k-points, spin-polarised, light settings): 6 s on 16 vCPUs (AMD EPYC).", "r²SCAN relaxation, 2 runs (6 atoms): 8 s (810 k-points, 5 steps) and 21 s (384 k-points, spin-polarised, 7 steps) on 16 vCPUs (Intel Xeon).", "r²SCAN single point with band energies (6 atoms, 384 k-points, bands at 175 k-points): 22 s on 4 vCPUs (Intel Xeon).", "r²SCAN single point with density of states (6 atoms, 144 k-points, 1,152-point k-mesh for the density of states): 7 s on 4 vCPUs (AMD EPYC).", "r²SCAN+SOC single point with density of states (6 atoms, 144 k-points, 1,152-point k-mesh for the density of states): 18 s on 16 vCPUs (Intel Xeon).", "Together these used 23 vCPU-minutes."]}}